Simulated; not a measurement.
{"formula": "NaLiSn2S4", "space_group": "Fmm2", "property": "electric field gradients and quadrupole couplings", "method": {"name": "r²SCAN", "program": "dft", "known_error": "In our tests on 74 crystals, 83 quadrupole couplings of various elements lay typically 10% from the measured ones, and within 25% four times in five, though small ones can be far off."}, "notes": ["The gradients are for atoms at rest. Vzz is the tensor's principal value of largest size. A coupling is the size of eQVzz/h, for the isotope's tabulated quadrupole moment Q (Stone, IAEA, INDC(NDS)-0833, 2021). A site's number counts its element's sites in the structure's order.", "Spin–orbit coupling is left out, which can move the gradients at and beside Sn. In our tests it moved some heavy elements' by next to nothing, and Bi's in Bi₂Se₃ by over half."], "caution": "Some of these results are doubtful; see the notes after them.", "structure": {"cell": {"a": 7.88, "b": 10.04, "c": 9.023}, "sites": [["Na", "4a", 0, 0, 0], ["Li", "4a", 0, 0, 0.454], ["Sn", "8b", 0.25, 0.25, 0.2149], ["S", "8c", 0, 0.2334, 0.5361], ["S", "8d", 0.2401, 0, 0.2841]], "relaxed_in": "r²SCAN", "starting_structure": "a calculated one from the Alexandria database"}, "values": {"sites": {"Na": {"Vzz_1e21_V_per_m2": -0.86, "asymmetry": 0.27, "Vzz_axis": "along b (towards a neighbouring S)", "isotope": "23Na", "quadrupole_coupling_size_MHz": 2.17, "highest_NQR_line_MHz": 1.1}, "Li": {"Vzz_1e21_V_per_m2": 0.03}, "Sn": {"Vzz_1e21_V_per_m2": -3.22, "asymmetry": 0.42}, "S1": {"Vzz_1e21_V_per_m2": -12.8, "asymmetry": 0.26, "isotope": "33S", "quadrupole_coupling_size_MHz": 21.5, "highest_NQR_line_MHz": 10.9}, "S2": {"Vzz_1e21_V_per_m2": 21.1, "asymmetry": 0.23, "isotope": "33S", "quadrupole_coupling_size_MHz": 35.5, "highest_NQR_line_MHz": 17.9}}}, "ground_state": {"method": "r²SCAN", "program": "dft", "energy_above_hull_meV_per_atom": 91, "magnetic_order": "none"}, "notes_on_the_results": {"notes": ["At Li, Sn, S1 and S2, a coarser mesh of k-points may change the gradient by up to a quarter, or by 0.04 × 10²¹ V/m² where it is small.", "At Li the asymmetry comes out as 0.01, and 7Li's coupling and highest NQR line as 0.029 and 0.014 MHz. Only Vzz is given as a value, and it shows only that the gradient is near zero, since in a metal so small a one may be mostly the k-mesh's noise."]}, "run_times": {"this_property": ["r²SCAN single point with electric field gradients, 2 runs (8 atoms): 20 s (1,024 k-points) and 26 s (2,304 k-points) on 16 vCPUs (Intel Xeon)."]}}